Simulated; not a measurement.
{"formula": "TlH3As4O12", "space_group": "P1", "property": "relaxed structure and formation energy", "method": {"name": "r²SCAN", "program": "our DFT code", "known_error": "On oxides and halides in our tests, it missed measured formation enthalpies by 0.07 eV per atom and volumes by 1% on average. Its competing phases and elements may have used any of our builds. Put on one zero, their energies agreed within 0.13 meV per atom in nine of ten, but about one magnetic run in fifty ended in another state."}, "notes": ["A learned potential took the relaxation's first steps, and DFT finished it. No distortion of lower symmetry was looked for, except any that an order of spins or orbitals brings, so the crystal may be unstable against one.", "The values with spin–orbit coupling rest on a further run, with no atom moved. All the others leave it out. In our tests on six compounds, our DFT code and VASP differed by 0.01 eV per atom on average in the coupling's effect on the formation energy.", "The hull is built from a list of measured and predicted phases of these elements, in the same method. Most of those were relaxed by a learned potential and then loosely by DFT, which in a few left the potential's cell as it was.", "Without spin–orbit coupling, which lowers free atoms of Tl, Pb, Bi and Po, the cohesive energy is too high.", "A label such as H1 counts that element's sites, in the structure's order.", "Our list of phases has no other structure of this formula, so none was compared.", "The gap in r²SCAN is typically 20 to 30% too narrow, by our tests."], "values": {"formation_energy_eV_per_atom": -1.205, "energy_above_hull_meV_per_atom": 0, "cohesive_energy_eV_per_atom": 3.94, "band_gap_eV": 3.75, "gap_is_direct": false, "least_direct_gap_eV": 3.98, "density_g_per_cm3": 4.61, "volume_Å3_per_atom": 12.59, "magnetic_order": "none", "formation_energy_with_spin_orbit_eV_per_atom": -1.194, "band_gap_with_spin_orbit_eV": 3.74, "least_direct_gap_with_spin_orbit_eV": 3.96, "dimensions_of_bonding": 3, "is_polar": true, "nearest_neighbours_Å": {"H–O": 0.98, "As–O": 1.65, "Tl–O": 2.86}, "neighbours": {"Tl": "10 O at 2.86 to 3.40 Å [2 more O at 3.66 to 3.75 Å]", "H1 and H2": "1 O at 0.98 Å, facing 1 O at 1.84 Å (O–H···O 169 to 170°)", "H3": "1 O at 1.05 Å, facing 1 O at 1.45 Å (O–H···O 180°)", "As1 and As4": "4 O at 1.65 to 1.72 Å [AsO₄ tetrahedron, angles 105 to 116°]", "As2 and As3": "6 O at 1.76 to 1.95 Å [AsO₆ octahedron, uneven bonds, angles 82 to 94°]", "O1": "1 H at 1.45 Å (bonded to another atom), 1 As at 1.65 Å and 1 Tl at 2.86 Å (As–O–Tl 134°)", "O2, O5 and O12": "2 As at 1.71 to 1.91 Å (118 to 131° apart)", "O3, O4, O9 and O10": "2 As at 1.70 to 1.90 Å (97 to 119° apart) and 1 Tl at 2.94 to 3.29 Å", "O6": "1 H at 0.98 Å, 1 As at 1.76 Å and 2 Tl at 2.98 and 3.21 Å", "O7": "1 H at 0.98 Å, 1 As at 1.76 Å and 2 Tl at 2.94 and 3.40 Å", "O8": "2 As at 1.70 and 1.95 Å (115° apart)", "O11": "1 H at 1.05 Å, 1 As at 1.69 Å and 1 Tl at 3.12 Å (As–O–Tl 137°)"}, "lowest_mixture_of_other_formulas": [{"formula": "TlHAs2O6", "space_group": "P2_1/c", "share_of_atoms": 0.5, "formation_energy_eV_per_atom": -1.234, "structure_is_by_analogy": true}, {"formula": "H5As3O10", "space_group": "P-1", "share_of_atoms": 0.36, "formation_energy_eV_per_atom": -1.16, "structure_is_from": "the Materials Project"}, {"formula": "As2O5", "space_group": "P2_12_12_1", "share_of_atoms": 0.14, "formation_energy_eV_per_atom": -1.209, "structure_is_from": "the Materials Project"}], "energy_above_that_mixture_meV_per_atom": -1}, "structure": {"cell": {"a": 5.187, "b": 7.06, "c": 7.795, "alpha": 116.46, "beta": 95.24, "gamma": 95.21}, "sites": [["Tl", "1a", -0.0133, -0.0021, 0.0003], ["H", "1a", 0.4672, 0.0339, 0.709], ["H", "1a", 0.4782, 0.9299, 0.2976], ["H", "1a", 0.9495, 0.51, 0.0254], ["As", "1a", 0.1266, 0.3455, 0.6955], ["As", "1a", 0.3738, 0.671, 0.5723], ["As", "1a", 0.571, 0.2921, 0.4411], ["As", "1a", 0.8154, 0.6194, 0.3232], ["O", "1a", 0.0748, 0.3364, 0.897], ["O", "1a", 0.0839, 0.761, 0.492], ["O", "1a", 0.198, 0.6074, 0.7412], ["O", "1a", 0.286, 0.3983, 0.3819], ["O", "1a", 0.3913, 0.2203, 0.6124], ["O", "1a", 0.4723, 0.9314, 0.7618], ["O", "1a", 0.4711, 0.0346, 0.2478], ["O", "1a", 0.5551, 0.7481, 0.3995], ["O", "1a", 0.6637, 0.5684, 0.6268], ["O", "1a", 0.7485, 0.3567, 0.2673], ["O", "1a", 0.858, 0.6353, 0.1177], ["O", "1a", 0.8643, 0.2052, 0.5158]], "relaxed_in": "r²SCAN", "before_relaxation": {"source": "a guess, made by putting other elements into another crystal's structure, and relaxing or resizing it with learned potentials", "space_group": "P1", "cell": {"a": 5.183, "b": 7.085, "c": 7.846, "alpha": 116.39, "beta": 94.94, "gamma": 95.15}, "sites": [["Tl", "1a", 0, 0, 0], ["H", "1a", 0.4676, 0.0309, 0.7054], ["H", "1a", 0.4818, 0.9328, 0.3036], ["H", "1a", 0.9469, 0.51, 0.0262], ["As", "1a", 0.1268, 0.3467, 0.695], ["As", "1a", 0.372, 0.6693, 0.57], ["As", "1a", 0.5734, 0.2934, 0.4433], ["As", "1a", 0.8154, 0.618, 0.3243], ["O", "1a", 0.069, 0.3364, 0.8938], ["O", "1a", 0.0815, 0.7603, 0.4926], ["O", "1a", 0.1977, 0.6077, 0.7405], ["O", "1a", 0.2858, 0.3975, 0.3833], ["O", "1a", 0.3942, 0.2231, 0.6143], ["O", "1a", 0.4686, 0.9291, 0.7585], ["O", "1a", 0.4755, 0.0362, 0.2527], ["O", "1a", 0.5536, 0.7464, 0.3995], ["O", "1a", 0.6648, 0.5689, 0.6252], ["O", "1a", 0.7481, 0.356, 0.2672], ["O", "1a", 0.859, 0.6357, 0.1209], ["O", "1a", 0.8683, 0.2063, 0.5146]]}}, "notes_on_the_results": {"notes": ["Through its 10 O, Tl shares edges with 2 Tl and 4 As, and corners with 6 As. Through their 4 O, As1 and As4 each share corners with 2 Tl and 3 As (As–O–As 115 to 131°). Through their 6 O, As2 and As3 each share edges with 2 Tl and 1 As, and corners with 1 Tl and 3 As (As–O–As 115 to 131°).", "The formation energy is relative to hcp Tl, H₂ molecules, black As (not its usual form) and O₂ molecules.", "The relaxed crystal is itself among the listed phases, one built by analogy with a form of RbH₃As₄O₁₂.", "No moments survive from a start with parallel spins.", "The band gap is indirect, from the zone-boundary point k = (0.5, 0, 0) to a point near k = (0.02, 0.01, 0.31). The least direct gap lies at the zone-boundary point k = (0, 0, 0.5). Here k is in the reciprocal axes of the conventional cell."]}, "run_times": {"relaxation_and_ground_state": ["The learned potential PET-MAD, first guess at the structure, which DFT may not use (20 atoms): 20 s on 4 vCPUs (AMD EPYC).", "Our DFT code, r²SCAN single point (20 atoms, 45 k-points, spin-polarised): 36 s on 16 vCPUs (Intel Xeon).", "Our DFT code, r²SCAN single point (20 atoms, 36 k-points): 25 s on 4 vCPUs (Intel Xeon).", "Our DFT code, r²SCAN relaxation, 2 runs (20 atoms): 19 s (45 k-points, 11 steps) and 75 s (175 k-points, 2 steps) on 16 vCPUs (Intel Xeon).", "Our DFT code, r²SCAN single point with band energies, 3 runs (20 atoms, 45 k-points): from 7 s (bands at 15 k-points) to 12 s (bands at 155 k-points) on 16 vCPUs, summing to 30 s.", "Our DFT code, r²SCAN+SOC single point with band energies (20 atoms, 36 k-points, bands at 14 k-points): 34 s on 16 vCPUs (Intel Xeon).", "Together these used 55 vCPU-minutes."]}}